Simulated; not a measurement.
{"formula": "Li2CaPbBr6", "space_group": "R3", "property": "band gap", "method": {"name": "HSE06, without phonons or spin–orbit coupling, but for the values that name the coupling", "program": "dft", "known_error": "In our tests on ten halides of Tl or Pb, HSE06 without spin–orbit coupling missed the measured gap by 0.3 eV on average, either way."}, "notes": ["HSE06's band edges were sought on its k-mesh, at points where the ground state's bands lie at or near their edges, and where its own levels pointed to a narrower gap. So a place that symmetry doesn't fix is usually taken from those bands, and is only rough.", "The change that spin–orbit coupling makes to the gap is from HSE06 made self-consistent with it.", "In our tests on five halides of Tl or Pb, HSE06's gap with the coupling was 0.4 to 1.0 eV narrower than the measured one.", "Coordinates of k are in the reciprocal axes of the conventional cell."], "structure": {"cell": {"a": 7.13, "c": 19.148}, "sites": [["Li", "3a", 0, 0, 0], ["Li", "3a", 0, 0, 0.5016], ["Ca", "3a", 0, 0, 0.1959], ["Pb", "3a", 0, 0, 0.7002], ["Br", "9b", 0.0037, 0.3678, 0.2599], ["Br", "9b", 0.0067, 0.6158, 0.7615]], "relaxed_in": "r²SCAN+rVV10", "starting_structure": "a calculated one from the Alexandria database"}, "values": {"band_gap_eV": 4.49, "gap_type": "indirect", "valence_top_at": "near k = (0.25, −0.07, 0.1)", "conduction_bottom_at": "zone-boundary point k = (0, 0, 1.5)", "least_direct_gap_eV": 4.62, "least_direct_gap_at": "zone-boundary point k = (0, 0, 1.5)", "band_gap_with_spin_orbit_eV": 3.84, "least_direct_gap_with_spin_orbit_eV": 3.95}, "ground_state": {"method": "r²SCAN+rVV10", "program": "dft", "energy_above_hull_meV_per_atom": 25, "band_gap_eV": 3.94, "band_gap_with_spin_orbit_eV": 3.3, "magnetic_order": "none"}, "run_times": {"this_property": ["HSE06 single point with band energies, 2 runs (10 atoms, bands at 4 k-points): 21 s (25 k-points) and 24 s (16 k-points) on 16 vCPUs (Intel Xeon).", "HSE06+SOC single point with band energies (10 atoms, 16 k-points, bands at 4 k-points): 2.5 min on 16 vCPUs (Intel Xeon).", "Together these used 52 vCPU-minutes."]}}